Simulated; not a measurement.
{"property": "XPS core-level shifts at a defect", "host": "zircon, ZrSiO₄", "formula": "ZrSiO4", "space_group": "I4_1/amd", "defect": "La on a site of Zr next to a vacancy of O", "symbol": "La_Zr–v_O(+1)", "charge": 1, "series": ["Core-level shifts of the host's atoms around a guest on a site of Zr next to a vacancy of O in zircon, ZrSiO₄"], "method": "Every value is calculated by DFT, and not measured, in the plane-wave PAW program VASP 6.6.1. The cell has 180 sites, on a lattice from r²SCAN in our DFT code, with one mean-value k-point, a cutoff of 410 eV and the PAW files La, O, Si_GW and Zr_sv. The start is the lowest state of this charge in an earlier search of many sites, shapes and spins, in r²SCAN and HSE06. Its relaxation is in the meta-GGA r²SCAN, as a closed shell. That state's bonds, charges and core levels are used to choose at most three atoms, within 5.5 Å of the defect. On that structure, r²SCAN, the screened hybrid HSE06 and the GGA PBEsol give each one's binding energy as the difference of two total energies (ΔSCF), without and with a whole core hole. Its electron leaves the cell, the valence electrons relax, and the atoms and the other core electrons are held. The hole has no spin, and there is no spin–orbit coupling. Such an energy holds a constant of the PAW file, so only its shift is given, from a reference in the same supercell. Our own code aligns each cell with the perfect one by its far atoms' core levels, and takes out the potential of a charged defect's images, as Kumagai and Oba's point charges (Phys. Rev. B 89, 195205) in the crystal's calculated static permittivity. Bader charges are from critic2, with the smooth valence density summed in the whole density's basins, so they can differ from all-electron ones. The warm-ups start from neutral atoms' density, which in a charged cell draws a harmless warning from VASP's mixer (BRMIX).", "definitions": "A positive shift is to a higher binding energy. It's that between two peaks of one sample, with one Fermi level, in the limit of few defects. A defect that moves the Fermi level also moves all the peaks together, which isn't counted. A charged defect's own potential is counted, with no screening by free carriers or by a nearby defect of the other sign. The initial-state part is from the Kohn–Sham core level in the ground state, and the screening part is the rest, which is negative where the electrons screen the hole better than at the reference. The final state is the one that an SCF with a closed shell reached, and there are no satellites, widths or intensities. Few atoms lie beside a dilute defect, so a shift doesn't show that its peak could be seen. A small v is a vacancy.", "lab_check": "This method missed its lab check, whose mark was a mean miss of 25%. On 36 shifts of a host's atom with one or two known bonds changed, r²SCAN's mean miss was 0.63 eV, or 56% of the measured shifts' mean size (59% in HSE06 and 52% in PBEsol). Of the 34 that were measured at 0.3 eV or more, it gave 33 the right sign and 1 almost no shift, but it gave the smaller shift of Si–H in silicon the wrong sign. All are lines of O, C, Si, Ge or As, so no metal's line was checked, and none was measured at a lone defect in a bulk crystal. They are of the same bond at a surface, at an interface or in a film, where its strain, screening and charge differ. Our shift was too large in 13 of the 14 where our defect was charged (mostly O–H), and too small in 15 of the 22 where it was neutral. On 6 shifts between two forms of a guest, mostly in heavily doped or implanted samples, r²SCAN's mean miss was 2.55 eV (89%), with every sign right. Most of that miss is from two shifts in SiO₂ between forms of opposite charge, which it made about 2.5 times too large.", "known_error": "In our tests in r²SCAN, a cell about twice as large moved 35 shifts at 16 charged defects by a mean 0.02 eV (1.5% of their mean size) and at most 0.08, and 12 shifts at 6 neutral ones by a mean 0.04 eV (6%) and at most 0.15, at a deep defect in silicon. A cutoff of 600 eV with harder PAW files for the light elements moved 20 shifts by a mean 0.01 eV (0.7%). Like atoms' core levels in the perfect cells differ by up to 0.04 eV, and mostly by under 0.01, so a shift of under 0.1 eV means little. Searching 61 defects again, with three times the random moves, found a lower state at 7 of their 183 stable charges (4%).", "notes": ["La's own line isn't given, as charge that falls into its 4f shell splits that line.", "In our tests on a few gas molecules, the frozen core of this PAW file for Si made Si 2p shifts about 10% larger than all-electron ΔSCF's in PySCF with bonds to F or Cl, and about 20% with bonds to O."], "lines": [{"line": "O 1s", "atom": "O18", "which": "the O whose bonds the defect changes most, or one of several such, which is on or near a site of its own, 4.2 Å from the nearest part of the defect", "neighbours_in_r²SCAN": "2 Si at 1.65 to 1.75 Å and 1 Zr at 2.33 Å", "Bader_charge_in_r²SCAN_e": -1.61, "against": "the line of O in the perfect crystal", "shift_eV": {"r²SCAN": 1.63, "HSE06": 1.64, "PBEsol": 1.51}, "agreement_between_methods": "The three methods agree on the sign. They span 0.13 eV, or 8% of their mean size.", "parts_in_r²SCAN_eV": {"initial_state": 1.35, "screening": 0.28}, "alignment_and_images_included_in_r²SCAN_eV": 0.21, "reference_sites_in_r²SCAN": [{"neighbours": "1 Si at 1.62 Å and 2 Zr at 2.13 to 2.28 Å", "Bader_charge_e": -1.48}]}, {"line": "Zr 3d", "atom": "Zr8", "which": "the Zr whose bonds the defect changes most, or one of several such, which is on or near a site of its own, 2.5 Å from the nearest part of the defect", "neighbours_in_r²SCAN": "7 O at 2.05 to 2.41 Å", "Bader_charge_in_r²SCAN_e": 2.73, "against": "the line of Zr in the perfect crystal", "shift_eV": {"r²SCAN": 0.48, "HSE06": 0.51, "PBEsol": 0.47}, "agreement_between_methods": "The three methods agree on the sign. They span 0.04 eV, or 8% of their mean size.", "parts_in_r²SCAN_eV": {"initial_state": 0.44, "screening": 0.04}, "alignment_and_images_included_in_r²SCAN_eV": 0.23, "reference_sites_in_r²SCAN": [{"neighbours": "8 O at 2.13 to 2.28 Å", "Bader_charge_e": 2.75}]}, {"line": "Si 2p", "atom": "Si11", "which": "of the Si at and around the defect, the one with the largest initial-state shift, which is on or near a site of its own, 2.5 Å from the nearest part of the defect", "neighbours_in_r²SCAN": "4 O at 1.60 to 1.75 Å", "Bader_charge_in_r²SCAN_e": 3.16, "against": "the line of Si in the perfect crystal", "shift_eV": {"r²SCAN": 0.71, "HSE06": 0.74, "PBEsol": 0.66}, "agreement_between_methods": "The three methods agree on the sign. They span 0.08 eV, or 11% of their mean size.", "parts_in_r²SCAN_eV": {"initial_state": 0.71, "screening": 0.0}, "alignment_and_images_included_in_r²SCAN_eV": 0.23, "reference_sites_in_r²SCAN": [{"neighbours": "4 O at 1.62 Å", "Bader_charge_e": 3.19}]}], "structure_in_r²SCAN": {"shape": "One La lies on an 8-fold site of Zr, with 7 O at 2.30 to 2.47 Å. A 3-fold site of O is empty, 2.07 Å from the La. Of the host's other atoms, these have drawn together: Si–O from 3.31 to 1.75 Å. Of the host's other atoms, these have drawn apart: O–Zr from 2.27 to 3.17 Å.", "largest_force_eV_per_Å": 0.03, "triplet_above_the_closed_shell_at_this_structure_and_k_point_eV": 4.7, "nearest_and_most_shifted_atoms": {"columns": "atom, x, y and z (Å from the defect's middle), Bader charge (e), and initial-state shift (eV; O 1s, Si 2p and Zr 3d) from its own site in the perfect crystal, or for one of the defect's own atoms from its reference", "rows": ["La1 0.002 -1.017 -0.188 +2.21 –", "O2 2.266 -1.064 -0.608 -1.49 -0.25", "O3 0.003 -3.298 0.154 -1.48 -0.18", "O4 -2.268 -1.018 -0.602 -1.49 -0.22", "O5 1.289 -1.062 1.871 -1.50 -0.09", "O6 -1.287 -1.055 1.871 -1.50 -0.09", "O7 -0.010 0.268 -2.267 -1.50 +0.14", "Zr8 0.002 2.355 -1.869 +2.73 +0.44", "O9 -0.003 3.475 0.262 -1.53 +0.74", "O10 -0.024 -2.323 -2.285 -1.50 -0.13", "Si11 -0.004 2.942 1.769 +3.16 +0.71", "O12 -1.243 2.065 2.295 -1.49 +0.17", "O13 1.239 2.070 2.301 -1.49 +0.20", "O14 1.991 2.143 -1.245 -1.49 +0.45", "O15 -1.998 2.161 -1.250 -1.49 +0.46", "Si16 0.001 -1.115 2.840 +3.19 +0.07", "O17 -0.005 4.381 -2.174 -1.47 +0.56", "O18 -0.006 4.053 3.118 -1.61 +1.35", "Si19 -0.008 5.639 2.646 +3.19 +0.56"]}, "primitive_cell_Å": ["3.3114 3.3114 2.9940", "-3.3114 -3.3114 2.9940", "3.3114 -3.3114 -2.9940"], "supercell_matrix": [[-3, -2, -2], [2, 0, -1], [0, -1, 2]], "nearest_image_Å": 13.8}, "run_times": ["r²SCAN relaxation in VASP, with core levels and a triplet's single point (179 atoms): 1,884 s on 16 vCPUs (Intel Xeon).", "r²SCAN relaxation of the perfect cell in VASP, with core levels (180 atoms): 726 s on 16 vCPUs (AMD EPYC).", "r²SCAN single point in VASP, and its Bader charges in critic2, 2 runs (179 to 180 atoms): 317 to 1,112 s each on 16 vCPUs (Intel Xeon).", "r²SCAN single points without a core hole and with each, in VASP, from a semilocal warm-up, 4 runs (179 to 180 atoms): 454 to 2,222 s each on 16 vCPUs (AMD EPYC, Intel Xeon).", "HSE06 single point without a core hole, in VASP, from a semilocal warm-up, 2 runs (179 to 180 atoms): 1,585 to 3,621 s each on 16 vCPUs (AMD EPYC).", "HSE06 single point with a core hole, in VASP, from a semilocal warm-up, 6 runs (179 to 180 atoms): 1,510 to 2,274 s each on 16 vCPUs (AMD EPYC, Intel Xeon).", "PBEsol single points without a core hole and with each, in VASP, from a semilocal warm-up, 4 runs (179 to 180 atoms): 409 to 712 s each on 16 vCPUs (AMD EPYC, Intel Xeon).", "PBEsol single point without a core hole, in VASP, from a semilocal warm-up (180 atoms): 254 s on 16 vCPUs (AMD EPYC)."]}